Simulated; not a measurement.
{"formula": "Mn3Ir", "space_group": "Pm-3m", "property": "relaxed structure and ground state", "method": {"name": "BEEF-vdW", "program": "VASP 6.6.1", "in_general": "The crystal is relaxed with density functional theory in VASP, a plane-wave PAW code, using BEEF-vdW, a nonlocal van der Waals functional that was trained on molecules, solids and surfaces, with spin. DFT starts from a learned potential's guess (PET-MAD or PET-OMat) where that lies near the starting structure, and from the starting structure too where the guess goes far. A few collinear magnetic orders are tried wherever a moment survives, and the relaxation keeps the starting symmetry unless such an order lowers it. All this is at 0 K, for perfectly ordered crystals, without zero-point energy, spin–orbit coupling or a Hubbard U. VASP gives the energies, forces and stresses, and our own optimiser moves the atoms and the cell, with the stress corrected for the finite cutoff."}, "caution": "Some of these results are doubtful; see the notes after them.", "structure": {"cell": {"a": 3.719}, "sites": [["Mn", "3c", 0, 0.5, 0.5], ["Ir", "1a", 0, 0, 0]], "relaxed_in": "BEEF-vdW", "starting_structure": "a calculated one from the Alexandria database", "before_relaxation": {"space_group": "Pm-3m", "cell": {"a": 3.694}, "sites": [["Mn", "3c", 0, 0.5, 0.5], ["Ir", "1a", 0, 0, 0]]}}, "values": {"volume_Å3_per_atom": 12.86, "density_g_per_cm3": 11.53, "formation_energy_eV_per_atom": -0.229, "band_gap_eV": 0.0, "magnetic_order": "ferrimagnetic", "net_spin_moment_μB_per_formula_unit": 1.77, "largest_atomic_spin_moment_μB": 2.96}, "notes_on_the_results": {"notes": ["Relaxed Mn₃Ir: space group Pm-3m, 4 atoms in the primitive cell, 12.86 Å³ per atom, 11.53 g/cm³", "Neighbours: Mn has 8 Mn at 2.63 Å and 4 Ir at 2.63 Å [cuboctahedron]. Ir has 12 Mn at 2.63 Å [cuboctahedron]. The shortest Ir–Ir distance is 3.72 Å.", "Formation energy: −0.229 eV per atom, from α-Mn (space group I-43m, taken as ferrimagnetic, unlike the real metal) and fcc Ir (space group Fm-3m).", "Magnetism: ferrimagnetic, with a net moment of 1.77 μB per formula unit (μ₀M = 0.402 T). Spins are opposed in 2/3 of the Mn–Mn pairs at 2.63 Å and in none at 3.72 Å. The moments within atomic spheres, whose radii are about 0.4 of each atom's shortest bond and so grow with it, are Mn 2.33 and −2.96; Ir 0.04 μB.", "This is the lowest state found from 19 collinear starts. On one structure close to the final one, rougher runs with fewer k-points give the states these energies in meV per Mn, by the share of Mn–Mn pairs that are opposed: this order (2/3 at 2.63 Å and none at 3.72 Å), −324; 2/3 at 2.63 Å and 1/3 at 3.72 Å, −241; half at 2.63 Å and 2/3 at 3.72 Å, −181; 1/3 at 2.63 Å and 1/3 at 3.72 Å, −177; parallel (1.3 μB on Mn), 0. With each relaxed and with the full k-points, this state lies 277 meV per Mn below parallel spins. The list leaves out further states, from −165 up.", "By our own fit to the orders' energies, the Mn–Mn pairs at 2.63 Å favour opposed spins, yet this order has 1/3 of them parallel. So a non-collinear order, which this search leaves out, is likely to be lower.", "Band gap (BEEF-vdW): none, so it is a metal. The density of states at the Fermi level, averaged over about 0.1 eV, is 0.80 per eV per atom. Its spin polarisation is 35%, in favour of the minority spin."], "on_the_method": {"caveats": ["Its ground state is ferrimagnetic by opposed spins, unequal in size or number, on sites that are all alike in the starting structure."]}}, "run_times": {"this_calculation": ["VASP, BEEF-vdW single point, 24 runs (light settings): from 15 s (4 atoms, 500 k-points) to 3.2 min (8 atoms, 250 k-points, spin-polarised) on 16 vCPUs, summing to 33 min.", "The learned potential PET-OMat, finite-difference Hessian to precondition DFT's relaxation, 10 runs: from 7 s to 9 s (both of those: 4 atoms) on 4 vCPUs (Intel Xeon), summing to 77 s.", "VASP, BEEF-vdW relaxation, 10 runs (spin-polarised): from 2.3 min (4 atoms, 500 k-points, 4 steps) to 24 min (8 atoms, 192 k-points, 11 steps) on 16 vCPUs, summing to 80 min.", "VASP, BEEF-vdW single point with band energies (4 atoms, 1,960 k-points, bands at 209 k-points, spin-polarised): 3.7 min on 16 vCPUs (AMD EPYC).", "Together these used 31 vCPU-hours."]}}